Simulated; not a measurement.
{"formula": "Cs2Pu3RuO12", "space_group": "C2/m", "property": "magnetic ground state among collinear orders", "method": {"name": "r²SCAN", "program": "dft", "known_error": "On compounds of Ce, Yb and the actinides in our tests, it told rightly whether a magnet has a net moment or is an antiferromagnet in 29 of 41, and gave moments to 30 of 43 that have no magnetic order."}, "notes": ["The moments are spins alone, and a site's is that within a sphere whose radius is about 0.4 of its atom's shortest bond. That holds only a third to three quarters of a 4d or 5d ion's spin.", "A label such as Pu2 counts that element's sites, in the structure's order.", "A partly filled 5f shell has several states in r²SCAN, and a calculation can end in one that is up to 0.1 eV per atom above the lowest, with another gap and another ranking of the magnetic orders. An order of the 5f electrons can distort a crystal far more here than it really does: in our tests it strained a cubic one by 3.5%.", "The moments on plutonium are the spins alone, without the orbital moment, which opposes the spin and is usually as large or larger. The real moments on plutonium, and their order, may be quite different, or they may vanish.", "r²SCAN puts the filled 5f levels of plutonium too high and the empty ones too low, so the real gap may be much wider than r²SCAN's, as it was by 1.5 to 2 eV in our tests of three dioxides."], "caution": "Some of these results are doubtful; see the notes after them.", "values": {"magnetic_order": "ferromagnetic", "kind_of_order_is_decided_in_this_method": true, "net_moment_μB_per_formula_unit": 10.0, "magnetisation_T": 0.37, "site_moments_μB": {"Pu2": 2.11, "Pu1": 2.69, "Ru": 1.39, "O1": -0.13, "O3": 0.1, "O2": -0.09, "O4": -0.12}, "list_of_orders_from_another_structure_or_filling": [{"order": "parallel spins", "energy_meV_per_magnetic_atom": 0}, {"order": "spins opposed in 1/6 of the Pu–Ru pairs at 3.76 Å, 1/3 of the Pu–Pu pairs at 3.87 Å and 1/3 at 6.45 Å", "energy_meV_per_magnetic_atom": 14.4}, {"order": "spins opposed in 2/3 of the Pu–Ru pairs at 3.76 Å, 2/3 of the Pu–Pu pairs at 3.87 Å and 1/3 at 6.45 Å", "energy_meV_per_magnetic_atom": 15.8}, {"order": "Pu opposed to Ru (spins opposed in all of the Pu–Ru pairs at 3.76 Å, none of the Pu–Pu pairs at 3.87 Å and none at 6.45 Å)", "energy_meV_per_magnetic_atom": 50}]}, "structure": {"cell": {"a": 13.035, "b": 7.816, "c": 7.411, "beta": 122.83}, "sites": [["Cs", "4i", 0.379, 0, 0.1435], ["Pu", "2a", 0, 0, 0], ["Pu", "4f", 0.25, 0.25, 0.5], ["Ru", "2c", 0, 0, 0.5], ["O", "4i", 0.0614, 0, 0.8117], ["O", "4i", 0.3194, 0, 0.5509], ["O", "8j", 0.1163, 0.1747, 0.5625], ["O", "8j", 0.1354, 0.2042, 0.1918]], "relaxed_in": "r²SCAN", "starting_structure": "a calculated one from the Alexandria database"}, "ground_state": {"method": "r²SCAN", "program": "dft", "energy_above_hull_meV_per_atom": 75}, "notes_on_the_results": {"notes": ["By their coarse meshes of k-points, the list's energies can be several meV off.", "The runs in the list of orders had another structure, spin state or filling of the orbitals than the ground state, so their energies don't measure the coupling of its spins.", "The crystal's relaxation began in space group R-3m with 18 atoms in the primitive cell, and didn't keep that symmetry.", "The pairs that O bridges at over 140° are Pu–O–Ru at 3.71 Å (140°) and 3.80 Å (142°).", "This is the lowest state found from eight collinear starts. The list's distances and energies, per Pu or Ru atom, are from rougher runs with fewer k-points, on the structure to which parallel spins first relaxed. With the two compared states relaxed and with the full k-points, the best other state (spins opposed in 2/3 of the Pu–Ru pairs at 3.76 Å, 2/3 of Pu–Pu at 3.87 Å and 2/3 at 6.45 Å) lies 2.1 meV per Pu or Ru atom higher. The list leaves out further states, from +16.2 up.", "Parallel spins gain 65 meV per Pu or Ru atom by a distortion that changes the crystal's symmetry, to which an opposed order led, and the comparison allows for that. Much of that gain may come from another filling of the f orbitals, and not from the atoms' moves.", "Its bands and formation energy have no values with spin–orbit coupling, since the run with it ended with other moments than the run without, which may or may not be the coupling's doing.", "The sizes of their spin moments in μB with the coupling, and in brackets without it, are: Pu 1.87 to 2.49 (2.11 to 2.69), Ru 0.22 (1.39), net 6.79 (10.00) per formula unit.", "The ground state leaves out spin–orbit coupling, which is strong on Ru, and can change or remove the moments, and with them the order and any gap."]}}